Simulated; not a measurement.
{"formula": "ThPd3", "space_group": "P6_3/mmc", "property": "orbital make-up of the electronic states", "method": {"name": "r²SCAN, with Löwdin's projections of the states", "program": "our DFT code", "known_error": "In our tests on 61 crystals, our DFT code and VASP agreed within 0.05 eV on a centre and 1 point on a share nine times in ten, but another choice of orbitals often changes a share by 10 to 60% of itself, and typically moves a centre by 0.1 eV, or by 0.3 for an early metal's d and 0.7 for a metal's p."}, "notes": ["Our DFT code projects the states on free atoms' orbitals, made orthogonal by Löwdin's method, and our own script averages over energy, so counts and shares are approximate.", "A shell's centre is the mean energy of the middle 80% of its filled states, over all its element's atoms, and its marks are the means around their 10% and 90% points. Its count includes its share of the bonds, so a formally empty shell has one too.", "Energies are from the Fermi level, and states are counted down to −12 eV, or −17 for Th 6d. A shell may have gaps between its marks, so its centre is a mean and needn't be a level. Weight in a distant band can pull a mark far out, and the centre too.", "Densities of states are of both spins, and are converged to about 5%, except beside narrow peaks and in dips. Those at the Fermi level are averaged over about 0.1 eV, so beside a steep edge they take in its tail.", "The rest of the states lies in shells that aren't named, such as most elements' outer s, or in no orbital, as between the atoms. Most metals' empty p shells aren't projected on, so their neighbours' counts and shares take in part of that weight.", "The d shell of Th is wide enough to take in part of the neighbours' states, so its weight in the filled states and at the Fermi level can be too high.", "The f shell of Th is empty in the free atom, so its count is mixed in from other states, and its weight in the filled states and at the Fermi level depends much on the projection.", "These states are calculated without spin–orbit coupling, which would split Th 5f and Th 6d."], "values": {"filled_shells": {"Th 6d": {"electrons_per_atom": 2.7, "centre_eV": -3.76, "lower_mark_eV": -5.6, "upper_mark_eV": -1.2}, "Th 5f": {"electrons_per_atom": 0.6, "centre_eV": -3.29, "lower_mark_eV": -5.0, "upper_mark_eV": -1.1}, "Pd 4d": {"electrons_per_atom": 9.2, "centre_eV": -3.77, "lower_mark_eV": -5.2, "upper_mark_eV": -2.3}}, "states_at_the_fermi_level_per_eV_per_atom": 0.22, "mean_states_per_eV_per_atom_in_ranges_from_the_fermi_level": {"−1.5 to 0 eV": 0.19, "−0.3 to 0 eV": 0.19, "0 to 0.3 eV": 0.24, "0 to 1.5 eV": 0.68}, "shares_at_the_fermi_level_percent": {"Th 6d": 35, "Pd 4d": 21, "Th 5f": 10, "the rest": 34}, "states_at_the_fermi_level_per_eV_per_atom_of_its_element": {"Th 6d": 0.32, "Th 5f": 0.087, "Pd 4d": 0.063}}, "structure": {"cell": {"a": 5.877, "c": 9.901}, "sites": [["Th", "2a", 0, 0, 0], ["Th", "2c", "1/3", "2/3", 0.25], ["Pd", "6g", 0.5, 0, 0], ["Pd", "6h", 0.8256, 0.6512, 0.25]], "relaxed_in": "r²SCAN", "starting_structure": "a calculated one from the Materials Project"}, "ground_state": {"method": "r²SCAN", "program": "our DFT code", "energy_above_hull_meV_per_atom": 0, "magnetic_order": "none"}, "notes_on_the_results": {"notes": ["Within 1.5 eV of the Fermi level the density of states, per eV and atom and averaged over about 0.1 eV, is highest (1.82) at the upper end of that range. Within 1.5 eV of the Fermi level it is lowest (0.11) at −0.50 eV."]}, "run_times": {"this_property": ["Our DFT code, r²SCAN single point with density of states (16 atoms, 196 k-points, 1,183-point k-mesh for the density of states): 34 s on 16 vCPUs (AMD EPYC)."]}}